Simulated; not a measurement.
{"fragment": "CH4", "formula": "CH4", "face": "CoSi₂(110)", "about": "Part of a network of reactions for the thermal atomic layer deposition of CoSi2 on itself. The slab was cut from the crystal at rev-vdW-DF2's lattice (a = 5.349 Å), and is 7.6 Å thick, with its lowest 60% of atoms held and Co and Si outermost. In rev-vdW-DF2 its surface energy is 16% above that of the lowest face that was tried, (111), at chemical potentials midway between those of the film's equilibria with its two neighbouring solids. In rev-vdW-DF2's tests of this slab with Cl, CO and an adatom, a finer k-mesh than the energies' moved an energy of adsorption by up to 0.03 eV (1.8%), a wider cell (where the site was the same) by 0.02 eV (1.3%), and more held layers by 0.03 eV (1.8%), where the percentages are of those energies' mean size.", "method": "Plane-wave PAW DFT. rev-vdW-DF2 made the structures and vibrations, from starts that learned potentials proposed, and r²SCAN+rVV10, optB88-vdW and RPBE are single points on those structures. optB88-vdW is close kin to rev-vdW-DF2, so their agreement shows little, and RPBE has no dispersion, so it binds large fragments too weakly. A star marks what is adsorbed. Each fragment is alone in its cell on a clean face, where a film that grows is crowded and rough. Energies are electronic, with no zero-point energy unless they say so. The slab is Co30Si60, with its lowest 54 atoms held, in a cell of 1.21 nm² by 25 Å, with a dipole correction. Its k-mesh is 2×2 shifted for structures and 3×3 shifted for energies, which are extrapolated from a Gaussian smearing of 0.2 eV. Each energy had a search for lower electronic states. rev-vdW-DF2's also tested for a magnet, and the other methods have spin only where it found one. Free molecules and solids were relaxed in rev-vdW-DF2 too, in cells and meshes of their own, and each method has one cutoff for them and the slab. Atoms count as bonded within 1.22 times the sum of their covalent radii plus 0.1 Å, and hollows of different stacking aren't told apart. Wavenumbers are with the slab held still, so by the reduced mass the stretch of a bond to one of its atoms is too low, by up to about half where that atom is much the lighter.", "search": "The learned potential PET-MAD relaxed 32 starts, which were made by docking it at random sites. It then tried 16 changes to the lowest. Another learned potential relaxed 96 more starts. DFT relaxed 5 of the proposed structures.", "known_errors": ["Against 9 binding energies of H, O and small molecules on Ru, Rh and Ir, derived from measurements, the mean absolute error was 0.33 eV (29% of the mean size) in rev-vdW-DF2, 0.49 (43%) in r²SCAN+rVV10, 0.33 (29%) in optB88-vdW and 0.29 (25%) in RPBE. In rev-vdW-DF2, all of them were too strong. RPBE's error is mostly that of NH₃ and two alkanes, which it binds too weakly or not at all. In rev-vdW-DF2, 7 differences between them of over 0.2 eV (0.61 on average) were 25% off, and 100% had the right sign. So rev-vdW-DF2 missed our pass mark (0.2 eV and 25%, with differences under 50% off and 85% right in sign). Trends between faces are barely tested. No measured case had a halogen, a precursor or a large ligand, or was on Mo or a compound.", "A random 75 early fragments were searched again, about three times as hard and from another seed. In rev-vdW-DF2 that found a state over 0.1 eV lower (3% of a mean formation energy) in 6 of them, by at most 0.8 eV. The larger ones among them had had about 50 to 65 starts on PET-MAD, where later ones have 112."], "adsorption_energy_eV": {"reaction": "CH4(g) → CH4*", "rev-vdW-DF2": -0.14, "r²SCAN+rVV10": -0.18, "optB88-vdW": -0.18, "RPBE": 0.07, "range": "0.25 eV, 175% of their mean size (0.04 eV without RPBE)", "signs": "differ, but only by RPBE's"}, "desorption": {"about": "Whole, by detailed balance with an ideal gas, assuming that every collision sticks with no barrier, on 15 sites a nm². It may react sooner. The adsorbate's atoms vibrate harmonically on a rigid slab, with imaginary modes and those under 50 cm⁻¹ raised to that, which understates the entropy of what is loosely bound.", "°C": [200, 300, 400], "rev-vdW-DF2_zero_point_change_on_adsorbing_eV": 0.01, "free_energy_of_adsorption_at_10_Pa_eV": {"rev-vdW-DF2": [0.65, 0.8, 0.95], "r²SCAN+rVV10": [0.61, 0.76, 0.91], "optB88-vdW": [0.61, 0.76, 0.91]}, "log10_rate_constant_per_s": {"rev-vdW-DF2": [11.2, 11.3, 11.3], "r²SCAN+rVV10": [10.8, 11.0, 11.0], "optB88-vdW": [10.8, 11.0, 11.1], "range": [0.4, 0.3, 0.3]}, "unbound_at_this_structure_or_too_weakly_bound_for_a_rate_in": ["RPBE"]}, "in_rev-vdW-DF2": {"bonded": "no bond to the slab", "bonds_to_the_slab_Å": "none, and the nearest contact is 2.62 Å", "own_bonds_Å": {"C1–H2": 1.1, "C1–H3": 1.1, "C1–H4": 1.1, "C1–H5": 1.1}, "bader_charge_e": -0.02, "bader_charges_e": {"C1": -0.01, "H2": 0.0, "H3": -0.02, "H4": 0.0, "H5": 0.01}, "work_function_eV": {"clean": 5.09, "with_it": 4.99}, "largest_move_of_a_slab_atom_Å": 0.09, "wavenumbers_cm-1": "10 31 43 63 96 105 1273 1280 1286 1490 1497 2913 3005 3056 3057", "structure_Å": "C1 0.00 0.00 3.47; H2 -0.32 1.04 3.59; H3 0.70 -0.06 2.62; H4 -0.87 -0.63 3.26; H5 0.51 -0.35 4.37"}, "run_times": ["a search for a fragment's poses with the learned potential PET-MAD (95 atoms): 157 s on 16 vCPUs (AMD EPYC).", "relaxations with a learned potential, and not DFT (95 atoms): 14 s on one shared H100.", "rev-vdW-DF2 relaxation of a slab, 6 runs (90 to 95 atoms): 25 to 677 s each on 16 vCPUs (AMD EPYC, Intel Xeon).", "rev-vdW-DF2 single point on a slab, with a search for lower electronic states, 3 runs (90 to 95 atoms): 59 to 470 s each on 16 vCPUs (AMD EPYC, Intel Xeon).", "r²SCAN+rVV10 single point on a slab, with a search for lower electronic states, 2 runs (90 to 95 atoms): 132 to 153 s each on 16 vCPUs (AMD EPYC).", "optB88-vdW single point on a slab, with a search for lower electronic states, 2 runs (90 to 95 atoms): 147 to 154 s each on 16 vCPUs (Intel Xeon).", "RPBE single point on a slab, with a search for lower electronic states, 2 runs (90 to 95 atoms): 38 to 81 s each on 16 vCPUs (AMD EPYC).", "rev-vdW-DF2 force constants of an adsorbate by finite differences in the DFT code (95 atoms): 1,933 s on 16 vCPUs (Intel Xeon)."]}